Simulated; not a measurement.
{"material": "amorphous Nb₃₉Ti₃₆Ba₂₅ oxide", "family": "optical oxide films and glasses", "design": {"base": "Ti", "second": "Ba", "second_percent": 25, "third": "Nb", "third_percent": 39, "fourth": null, "fourth_percent": 0}, "nominal_atomic_percent": {"Ba": 8.49, "Nb": 13.24, "O": 66.04, "Ti": 12.22}, "method": "One cell of this glass, which learned potentials quenched from the melt and DFT then relaxed. One cell's values scatter about the glass's. Springs kept the hot anions from pairing. So fast a quench leaves more disorder than a real glass has, and the composition may really crystallise or unmix. VASP then calculated the cells in r²SCAN+rVV10 at one k-point, without spin. A cell counts as relaxed if no force is over 0.15 eV/Å. A learned potential proposes how the ions follow a strain or a field, and directions in which it slides are pinned. That can leave one cell's modulus a fifth too high. The moduli are Voigt's averages, an upper bound. Neighbours are counted within 1.32 times the cation's usual distance to its three nearest anions, and their means are over the cations. The mean bond length averages each kind of bond's median. The formation energy is from the elements' crystals and molecules, whose runs had their own cutoff and k-meshes, with no correction. The electrons' responses are plain r²SCAN's. The spectrum is of independent electrons on a finer mesh, with the empty bands raised by HSE06's shift. Tauc's line is fitted where α is 30,000 to 200,000 per cm, and no gap is given where it ends well below the cells' lowest transitions. The index is at 633 nm, from ε∞ in a finite field, with that spectrum's dispersion.", "check_against_measurements": {"summary": "Against measurements on dense films and bulk glasses of oxides and oxynitrides, this method's mean error, and its root-mean-square error in a change, were: density 1% low and 5% (45 cases); Young's modulus 18% low and 21% (29 cases); index 1% high and 3% (34 cases); dielectric constant κ 3% low and 37% (76 cases); Tauc gap 13% low and 23% (31 cases, and 1 with no value). Over amorphous materials of all sorts, they were 1% high and 2% for 50 bond lengths, and 1% high and 13% for 53 coordination numbers. No formation energy or thermal conductivity was compared.", "properties": {"density": {"bar": "met", "least_change_taken_as_resolved": "12%"}, "Young's modulus": {"bar": "missed, with an error in a change of 21% (23% among films), against a bar of 11% and 64% for predicting no change", "least_change_taken_as_resolved": "26%"}, "refractive index": {"bar": "missed, with an error in a change of 4.1% among films, against a bar of 3.5% and 19% for predicting no change", "least_change_taken_as_resolved": "7%"}, "dielectric constant κ": {"bar": "missed, with an error in a change of 37% (45% among films), against a bar of 15% and 90% for predicting no change", "least_change_taken_as_resolved": "57%"}, "Tauc gap": {"bar": "missed, with an error in a change of 23%, against a bar of 9% and 39% for predicting no change", "least_change_taken_as_resolved": "26%"}, "mean bond length": {"bar": "missed, with an error in a change of 2.7% among films, against a bar of 2% and 22% for predicting no change", "least_change_taken_as_resolved": "4%"}, "mean coordination number": {"bar": "missed, with an error in a change of 13% (15% among films), against a bar of 10% and 69% for predicting no change", "least_change_taken_as_resolved": "17%"}}}, "atoms_in_the_cell": {"Ba": 8, "Nb": 14, "O": 67, "Ti": 12}, "density_g_per_cm3": 4.724, "youngs_modulus_gpa": 75.019, "mean_coordination": 6.353, "mean_bond_length_angstrom": 2.255, "formation_energy_ev_per_atom": -3.163, "static_dielectric_constant": 24.807, "refractive_index": 2.162, "tauc_gap_ev": 4.231, "bulk_modulus_gpa": 66.484, "shear_modulus_gpa": 28.591, "electronic_dielectric_constant": 4.453, "hse06_gap_between_levels_at_gamma_ev": 4.231, "failures": [], "structure_from_the_learned_potential": {"cubic_cell_side_angstrom": 11.362, "positions_angstrom": {"Ba": [[7.553, 9.522, 3.42], [8.392, 1.956, 8.807], [2.995, 0.808, 0.727], [3.538, 6.373, 10.273], [10.067, 5.811, 7.962], [4.233, 2.524, 8.089], [10.335, 6.526, 4.057], [0.158, 2.427, 5.516]], "Nb": [[2.742, 5.663, 2.762], [6.202, 3.519, 0.154], [3.465, 2.84, 4.236], [7.553, 8.159, 6.793], [7.981, 6.747, 0.537], [4.338, 10.21, 8.27], [0.366, 9.929, 5.298], [7.895, 0.348, 0.567], [1.455, 8.677, 0.744], [7.486, 3.371, 5.425], [2.324, 5.293, 6.826], [4.194, 8.741, 2.229], [0.088, 5.403, 0.515], [9.999, 9.532, 10.187]], "O": [[6.797, 3.818, 7.297], [4.514, 8.988, 4.262], [1.838, 6.868, 8.031], [3.542, 6.37, 5.813], [3.004, 3.62, 6.044], [0.377, 5.109, 10.099], [4.889, 9.045, 9.643], [4.49, 3.565, 11.007], [7.508, 6.492, 7.823], [7.355, 1.496, 6.451], [7.164, 4.285, 10.007], [1.551, 1.831, 8.234], [7.007, 4.917, 4.261], [4.616, 6.733, 3.001], [2.799, 7.379, 1.561], [0.253, 0.992, 1.758], [2.698, 1.145, 4.696], [0.25, 8.593, 6.587], [0.455, 11.36, 6.625], [10.58, 9.177, 3.898], [0.7, 2.472, 10.867], [2.252, 4.315, 8.517], [4.753, 5.304, 8.355], [6.546, 7.087, 10.471], [1.594, 8.264, 10.259], [2.135, 9.846, 4.839], [6.829, 10.422, 11.141], [10.618, 3.269, 8.339], [5.359, 2.74, 4.907], [9.195, 1.898, 0.319], [6.701, 1.781, 11.003], [11.036, 0.201, 4.16], [0.65, 5.165, 6.16], [5.809, 8.666, 1.538], [10.797, 4.018, 1.646], [8.589, 8.478, 11.072], [10.582, 8.148, 8.995], [9.08, 11.131, 10.114], [3.287, 0.157, 9.197], [6.313, 3.334, 2.091], [6.558, 7.398, 5.287], [5.746, 0.137, 4.437], [1.947, 5.088, 1.075], [3.851, 10.645, 2.711], [1.572, 6.452, 3.804], [9.413, 5.749, 0.007], [1.996, 3.777, 3.503], [4.286, 4.453, 3.245], [1.16, 9.85, 2.231], [2.404, 9.666, 7.791], [9.174, 10.847, 1.764], [9.14, 7.723, 6.123], [3.194, 9.512, 0.611], [5.9, 11.313, 8.2], [7.678, 9.042, 8.581], [7.766, 2.194, 3.992], [8.313, 7.178, 2.269], [4.302, 11.098, 6.387], [0.279, 10.486, 9.2], [7.429, 10.004, 6.033], [5.059, 8.59, 7.061], [6.745, 0.521, 2.021], [6.507, 5.486, 1.068], [0.179, 7.139, 1.217], [4.265, 1.897, 2.716], [11.08, 9.663, 0.292], [9.191, 3.906, 5.744]], "Ti": [[6.708, 8.873, 10.088], [3.681, 10.9, 4.527], [5.926, 5.18, 2.87], [4.781, 7.694, 5.534], [0.794, 3.268, 9.172], [10.85, 2.309, 0.854], [6.31, 0.055, 6.276], [6.478, 5.167, 8.485], [6.058, 1.691, 3.324], [1.46, 11.343, 8.219], [1.048, 8.424, 8.374], [10.923, 10.735, 2.554]]}}, "structure_relaxed_by_dft": {"cubic_cell_side_angstrom": 11.245, "positions_angstrom": {"Ba": [[7.361, 9.332, 3.227], [8.368, 2.008, 8.742], [2.646, 0.989, 0.841], [3.518, 6.267, 10.277], [9.981, 5.584, 7.736], [4.412, 2.454, 8.067], [10.219, 6.36, 3.901], [0.287, 2.501, 5.259]], "Nb": [[2.75, 5.681, 2.844], [5.95, 3.378, 0.161], [3.637, 2.903, 4.17], [7.573, 8.093, 6.628], [7.683, 6.442, 0.333], [4.328, 10.037, 8.037], [0.493, 9.901, 5.288], [7.826, 0.351, 0.455], [1.27, 8.613, 0.728], [7.523, 3.392, 5.374], [2.471, 5.181, 6.818], [4.127, 8.709, 2.035], [0.1, 5.263, 0.559], [9.723, 9.28, 9.873]], "O": [[6.834, 3.894, 7.235], [4.597, 8.977, 4.073], [1.931, 6.707, 7.983], [3.62, 6.206, 5.644], [3.112, 3.467, 6.021], [0.411, 5.199, 9.975], [4.832, 8.837, 9.431], [4.223, 3.28, 10.923], [7.432, 6.454, 7.597], [7.37, 1.528, 6.402], [6.862, 4.119, 9.872], [1.291, 1.47, 9.426], [6.991, 4.863, 4.258], [4.576, 6.798, 2.972], [2.625, 7.427, 1.656], [11.235, 1.391, 2.307], [2.773, 1.185, 4.421], [0.276, 8.584, 6.576], [0.898, 0.203, 6.691], [10.758, 9.11, 3.774], [0.291, 3.078, 0.045], [2.222, 3.989, 8.444], [4.601, 5.25, 8.151], [6.449, 6.776, 9.992], [1.513, 8.063, 10.214], [2.208, 9.798, 4.682], [6.738, 10.277, 10.939], [10.663, 3.128, 8.269], [5.46, 2.719, 4.866], [8.9, 2.047, 0.469], [6.559, 1.66, 10.829], [10.749, 0.169, 4.49], [0.822, 5.072, 6.101], [5.636, 8.455, 1.121], [10.434, 4.319, 2.067], [8.278, 8.196, 11.056], [10.426, 7.803, 8.884], [9.029, 11.065, 10.108], [3.387, 0.212, 8.907], [6.508, 3.416, 2.049], [6.617, 7.385, 5.052], [5.791, 0.173, 4.342], [1.949, 5.076, 1.128], [3.916, 10.621, 2.515], [1.566, 6.482, 3.854], [9.18, 5.482, 11.195], [2.093, 3.839, 3.494], [4.413, 4.529, 3.259], [0.969, 10.233, 1.8], [2.41, 9.459, 7.903], [9.113, 10.744, 1.784], [9.154, 7.647, 5.97], [3.022, 9.46, 0.515], [5.96, 11.096, 8.061], [7.809, 8.936, 8.575], [7.874, 2.205, 3.92], [7.631, 6.593, 2.226], [4.328, 10.952, 6.234], [0.111, 10.114, 8.998], [7.506, 9.932, 5.899], [5.099, 8.452, 6.821], [6.733, 0.447, 1.993], [5.949, 5.385, 0.77], [0.095, 6.987, 1.285], [4.419, 2.005, 2.578], [10.666, 9.156, 0.158], [9.246, 3.953, 5.665]], "Ti": [[6.598, 8.726, 9.955], [3.785, 10.861, 4.342], [6.063, 5.286, 2.74], [4.815, 7.576, 5.265], [0.775, 3.262, 9.356], [10.367, 2.608, 1.341], [6.36, 0.069, 6.176], [6.338, 5.244, 8.421], [6.19, 1.727, 3.206], [1.462, 11.199, 8.378], [1.007, 8.23, 8.32], [10.702, 10.797, 2.694]]}}, "run_times": ["melt and quench on the learned potential PET-MAD-S 1.6 (with VASP's single points, to correct its pressure), 6 runs (97 to 103 atoms): 5,246 to 9,751 s each on 4 vCPUs (AMD EPYC, Intel Xeon).", "r²SCAN+rVV10 relaxation in VASP, 6 runs (97 to 103 atoms): 612 to 3,934 s each on 16 vCPUs (AMD EPYC, Intel Xeon).", "r²SCAN response to a field in VASP, 4 runs (97 to 103 atoms): 2,637 to 4,621 s each on 16 vCPUs (AMD EPYC).", "r²SCAN+rVV10 force constants in VASP, 4 runs (97 to 103 atoms): 1,378 to 1,878 s each on 16 vCPUs (AMD EPYC).", "r²SCAN+rVV10 elastic constants in VASP, 6 runs (97 to 103 atoms): 1,036 to 2,978 s each on 16 vCPUs (AMD EPYC, Intel Xeon).", "HSE06 levels in VASP, 4 runs (97 to 103 atoms): 359 to 623 s each on 16 vCPUs (AMD EPYC, Intel Xeon).", "r²SCAN optical spectrum in VASP, 4 runs (97 to 103 atoms): 1,091 to 2,087 s each on 16 vCPUs (AMD EPYC, Intel Xeon)."]}